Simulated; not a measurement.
{"subject": "Segregation of Ge to the coincidence interface of Mo(110) with Si-terminated 3C-SiC(111)", "series": ["Guests at the coincidence interface of Mo(110) with Si-terminated 3C-SiC(111), in which the guest changes", "Ge at the interfaces of Mo (bcc), in which the other material or the faces that meet changes"], "method": "Plane-wave PAW r²SCAN, at a cutoff of 450 eV, with no spin–orbit coupling, zero-point energy or entropy. The periodic cell has 150 sites and one guest for every 0.84 nm² of the interface, 8.2 Å from its images. Its size is fixed, and its second interface, whose atoms are held, is 13.0 Å away across the Mo. The learned potential PET-MAD proposed forms at the interface from 26 starts. r²SCAN relaxed 7 of those forms, mostly the likeliest to be lowest. The perfect crystal, in a cell of 128 sites, was searched likewise. The starts had the guest both on sites and in holes, and an atom that it replaces goes to the perfect crystal. A guest beside a vacancy wasn't tried, and a large one may lie lower there. Nor was it tried on the sites of the SiC or inside that, where it may lie lower. Relaxations ran to 0.015 eV/Å, looser than the program's default, on 5 k-points with a Gaussian smearing of 0.25 eV. Each energy is a single point on 30 k-points, at a smearing of 0.15 eV, with a search for lower electronic states, extrapolated to no smearing. In those the program solves a few k-points and interpolates to the rest, which isn't its default, and the search's trials take a coarser mesh. The other cells' meshes are about as dense. The other methods are such single points on r²SCAN's lowest structures, scaled to their own volume of Mo: PBEsol (390 eV, lengths × 0.9932) and RPBE (390 eV, lengths × 1.008). Neighbours are an element's atoms up to 1.25 times as far as its nearest. A segregation energy is a form's energy less that of the guest's lowest form in the perfect crystal, so a negative one means that the interface binds it. Whether the guest would dissolve or precipitate isn't tested.", "known_errors": "In our tests on 6 cases at interfaces, twice the area moved the lowest segregation energy by 0.04 eV on average (8% of the mean size, and at most 0.11 eV), and the change in the work of separation by 0.07 eV on average (8% of the mean size, and at most 0.18 eV). Harder searches on other potentials found a form over 0.05 eV lower, in the bulk or at the interface, in none of 20 random cases, and on the faces in 4 of 20. None of those tests had a compound wire or SiO2. ", "lab_check": "Too few measurements could be compared to pass or fail our segregation energies at interfaces. Against the only one, a loosely measured enthalpy at Al's interface with Al₂O₃, r²SCAN bound the guest too weakly, by 57% of the measured size.", "clean_interface": {"method": "r²SCAN", "surface_cells_of_wire_and_partner": [6, 5], "angle_between_their_shortest_lattice_vectors_deg": 19.5, "wire_strain_percent": 0, "partner_principal_strains_percent": [2.3, 0.2], "wire_thickness_A": 13.0, "partner_thickness_A": 10.2, "wire_atoms_in_a_full_layer": 12, "wire_atoms_added_at_the_interface": -2, "wires_outer_layers": [{"atoms": 10, "spacing_from_the_partners_first_layer_A": 1.9}], "pairs_across_the_interface": {"Mo-C": {"shortest_A": 2.52, "within_2.76_A": {"pairs_per_nm2": 11.9, "mean_A": 2.53}}, "Mo-Si": {"shortest_A": 2.52, "within_3.18_A": {"pairs_per_nm2": 35.6, "mean_A": 2.62}}}, "work_of_separation_J_m2": 4.15, "parted_face": "The faces keep the interface's own arrangement or number of atoms, so they aren't both perfect.", "work_of_adhesion_against_a_perfect_face_J_m2": 3.71, "work_of_parting_one_layer_within_the_wire_J_m2": 5.89, "found_by": "learned potentials' searches over translations and the number of the wire's atoms, with the lowest forms relaxed in r²SCAN. The orientation and termination were chosen, and the interface was kept sharp."}, "in_the_perfect_crystal": [{"form": "in place of Mo", "r²SCAN": {"site_without_the_guest": {"neighbours": "14 Mo at a mean 2.91 Å", "Voronoi_volume_A3": 15.6}, "guest_to_neighbours_A": {"Mo": [2.75, 2.75, 2.75, 2.75, 2.76, 2.76, 2.76, 2.76, 3.12, 3.12, 3.12, 3.12, 3.12, 3.12]}, "guest_Voronoi_volume_A3": 15.9, "largest_move_of_the_host_A": 0.03, "guest_Bader_charge_e": -0.57, "guest_Hirshfeld_moment_muB": 0.0}, "PBEsol": {"guest_Hirshfeld_moment_muB": 0.0}, "RPBE": {"guest_Hirshfeld_moment_muB": 0.0}}], "at_the_interface": [{"form": "in place of Mo, 3.2 Å from the plane", "such_places_per_nm2": 2.37, "r²SCAN": {"site_without_the_guest": {"neighbours": "7 Mo at a mean 2.69 Å", "Voronoi_volume_A3": 16.3}, "guest_to_neighbours_A": {"Mo": [2.5, 2.6, 2.63, 2.72, 2.74, 2.75, 2.75, 2.96, 3.01]}, "guest_Voronoi_volume_A3": 15.9, "largest_move_of_the_host_A": 0.13, "guest_Bader_charge_e": -0.65, "guest_Hirshfeld_moment_muB": 0.0, "segregation_energy_eV": -0.46}, "PBEsol": {"guest_Hirshfeld_moment_muB": 0.0}, "RPBE": {"guest_Hirshfeld_moment_muB": 0.0}}, {"form": "in place of Mo, 3.2 Å from the plane", "such_places_per_nm2": 2.37, "r²SCAN": {"site_without_the_guest": {"neighbours": "7 Mo at a mean 2.70 Å", "Voronoi_volume_A3": 16.1}, "guest_to_neighbours_A": {"Mo": [2.51, 2.63, 2.65, 2.73, 2.73, 2.76, 2.78, 2.99, 3.04, 3.09]}, "guest_Voronoi_volume_A3": 16.1, "largest_move_of_the_host_A": 0.24, "guest_Bader_charge_e": -0.61, "guest_Hirshfeld_moment_muB": 0.0, "segregation_energy_eV": -0.26}}, {"form": "in place of Mo, 3.2 Å from the plane", "such_places_per_nm2": 2.37, "r²SCAN": {"site_without_the_guest": {"neighbours": "9 Mo at a mean 2.78 Å", "Voronoi_volume_A3": 16.0}, "guest_to_neighbours_A": {"Mo": [2.52, 2.63, 2.74, 2.75, 2.76, 2.77, 2.8, 2.94, 3.07, 3.09]}, "guest_Voronoi_volume_A3": 16.2, "largest_move_of_the_host_A": 0.24, "guest_Bader_charge_e": -0.55, "guest_Hirshfeld_moment_muB": 0.0, "segregation_energy_eV": -0.22}}, {"form": "in place of Mo, 3.1 Å from the plane", "such_places_per_nm2": 2.37, "r²SCAN": {"site_without_the_guest": {"neighbours": "13 Mo at a mean 2.90 Å", "Voronoi_volume_A3": 16.0}, "guest_to_neighbours_A": {"Mo": [2.67, 2.69, 2.74, 2.74, 2.76, 2.8, 2.83, 2.85, 2.89, 2.92, 3.11, 3.21]}, "guest_Voronoi_volume_A3": 15.9, "largest_move_of_the_host_A": 0.1, "guest_Bader_charge_e": -0.59, "guest_Hirshfeld_moment_muB": 0.0, "segregation_energy_eV": -0.16}}, {"form": "in place of Mo, 3.2 Å from the plane (the tightest site)", "such_places_per_nm2": 2.37, "r²SCAN": {"site_without_the_guest": {"neighbours": "13 Mo at a mean 2.90 Å", "Voronoi_volume_A3": 15.9}, "guest_to_neighbours_A": {"Mo": [2.61, 2.68, 2.69, 2.69, 2.77, 2.79, 2.81, 2.88, 3.03, 3.08, 3.1, 3.22]}, "guest_Voronoi_volume_A3": 16.0, "largest_move_of_the_host_A": 0.06, "guest_Bader_charge_e": -0.58, "guest_Hirshfeld_moment_muB": 0.0, "segregation_energy_eV": -0.1}}, {"form": "in place of Mo, 3.2 Å from the plane", "such_places_per_nm2": 2.37, "r²SCAN": {"site_without_the_guest": {"neighbours": "13 Mo at a mean 2.89 Å", "Voronoi_volume_A3": 15.9}, "guest_to_neighbours_A": {"Mo": [2.62, 2.67, 2.72, 2.73, 2.76, 2.81, 2.81, 2.9, 2.97, 3.05, 3.08, 3.22, 3.27]}, "guest_Voronoi_volume_A3": 16.0, "largest_move_of_the_host_A": 0.13, "guest_Bader_charge_e": -0.6, "guest_Hirshfeld_moment_muB": 0.0, "segregation_energy_eV": -0.1}}, {"form": "in place of Mo, 1.3 Å from the plane (the roomiest site)", "such_places_per_nm2": 2.37, "r²SCAN": {"site_without_the_guest": {"neighbours": "1 C at a mean 2.52 Å, 3 Si at a mean 2.62 Å and 8 Mo at a mean 3.00 Å", "Voronoi_volume_A3": 16.7}, "guest_off_that_site_A": 0.84, "guest_to_neighbours_A": {"Si": [2.52, 3.07], "Mo": [2.52, 2.6, 2.6, 2.64, 2.72, 2.8], "C": [3.02, 3.66]}, "guest_Voronoi_volume_A3": 16.6, "largest_move_of_the_host_A": 0.28, "guest_Bader_charge_e": -0.48, "guest_Hirshfeld_moment_muB": 0.0, "segregation_energy_eV": 0.29}}], "lowest_form": {"segregation_energy_eV": {"r²SCAN": -0.46, "PBEsol": -0.42, "RPBE": -0.41}, "agreement": "The methods agree on the sign. In r²SCAN, PBEsol and RPBE the interface binds the guest. They span 0.05 eV, or 11% of the largest."}, "cohesion": {"method": "The cell is parted between its two materials by 13 Å of vacuum, with a dipole correction, and relaxed. The change in the work of separation is the guest's energy on the faces less that in its lowest form at the interface (Rice and Wang's measure), so a positive one strengthens it and a negative one embrittles it. This is ideal brittle parting, with no plasticity, and it matters only as far as the guest gathers there. r²SCAN relaxed 5 of the potential's forms on the faces. Some places that would also draw an added Mo atom out of the perfect crystal aren't counted for an added guest. The two materials stay joined at the cell's second interface.", "lab_check": "This sort missed its lab check, of the sign of a guest's effect on adhesion. With the guest in the lowest form that counted on either face, r²SCAN (in some cases r²SCAN+rVV10) had the right sign in 12 of 13 cases where it lowers a measured adhesion, and in 6 of 11 where it raises one (3 of 11 before we found values on oxides' faces unsound, and stopped counting them). With the guest kept on the wire's face those were 9 of 13 and 9 of 11. Most of the measurements are loose, and a bare face can be far more reactive than a real one.", "doubts": ["Some of these results are doubtful; see the notes after them."], "with_the_guest_on_the_face_of_the_wire": {"form": "in place of Mo, in the outermost plane of the face of Mo", "r²SCAN": {"site_without_the_guest": {"neighbours": "9 Mo at a mean 2.83 Å"}, "guest_to_neighbours_A": {"Mo": [2.71, 2.76, 2.77, 2.77, 2.78, 2.8, 2.98, 3.12, 3.18]}, "largest_move_of_the_host_A": 0.09, "guest_Bader_charge_e": -0.67, "guest_Hirshfeld_moment_muB": 0.0, "change_in_work_function_eV": -0.11, "segregation_energy_eV": -2.05}, "PBEsol": {"guest_Hirshfeld_moment_muB": 0.0}, "RPBE": {"guest_Hirshfeld_moment_muB": 0.0}, "change_in_work_of_separation_eV_per_guest": {"r²SCAN": -1.6, "PBEsol": -1.49, "RPBE": -1.52}, "at_this_coverage": {"r²SCAN": {"J_m2": -0.3, "percent_of_the_clean_work": -7.3}}, "agreement": "The methods agree on the sign. In r²SCAN, PBEsol and RPBE it lowers the work of separation of the interface. They span 0.11 eV, or 7% of the largest."}, "with_the_guest_on_the_face_of_the_other_material": {"form": "added, 1.8 Å beyond the outermost plane of the face of SiC", "r²SCAN": {"guest_to_neighbours_A": {"Si": [2.5, 2.5, 2.51], "C": [2.57]}, "largest_move_of_the_host_A": 0.19, "guest_Bader_charge_e": 0.0, "guest_Hirshfeld_moment_muB": 0.31, "change_in_work_function_eV": -0.3, "segregation_energy_eV": -1.23}, "PBEsol": {"guest_Hirshfeld_moment_muB": 0.21}, "RPBE": {"guest_Hirshfeld_moment_muB": 0.26}, "change_in_work_of_separation_eV_per_guest": {"r²SCAN": -0.78, "PBEsol": -1.04, "RPBE": -1.15}, "at_this_coverage": {"r²SCAN": {"J_m2": -0.15, "percent_of_the_clean_work": -3.6}}, "agreement": "The methods agree on the sign. In r²SCAN, PBEsol and RPBE it lowers the work of this parting, which isn't the easiest. They span 0.37 eV, or 32% of the largest."}, "notes_on_the_results": {"doubts": ["In r²SCAN, PBEsol and RPBE, on the faces, the cell without the guest is magnetic, and the guest can change its moments."]}}, "structure": {"about": "The lowest form at the interface, relaxed in r²SCAN, in Å, from the guest outwards. The interface is normal to z.", "cell": [[-2.729, 7.718, 0.0], [-10.914, 0.0, 0.0], [0.109, -0.55, 23.147]], "atoms": "Ge 0.00 0.00 0.00; Mo 0.57 -0.42 2.40; Mo -0.91 -1.29 -2.07; Mo 0.94 1.33 -2.06; Mo 2.72 -0.02 0.22; Mo -0.90 2.57 0.29; Mo 1.00 -2.55 0.22; Mo -2.74 -0.02 0.29; Mo -1.79 1.29 -1.98; Mo 1.84 -1.27 -2.01; Mo -1.70 -2.63 0.25; Mo 1.85 2.55 0.27; Mo -2.26 1.31 2.47; Mo 0.42 2.91 2.48; Mo -2.47 -1.84 2.49; Mo 0.30 -3.44 2.44; Mo 0.00 0.02 -4.24; Mo 2.97 -1.79 2.46; Mo 3.27 1.27 2.44; Mo -3.62 -1.27 -2.01; Mo 0.02 3.86 -2.00; Mo 3.64 1.32 -2.03; Mo -3.59 2.57 0.26; Si -0.49 1.24 4.32; Mo 3.73 -2.64 0.23; Si -0.51 -1.84 4.32; Si 2.23 -0.29 4.35; C 0.42 -0.30 4.95; Mo 0.92 -2.55 -4.23; Mo -2.73 0.02 -4.24; Mo 2.73 0.03 -4.25; Mo -0.91 2.60 -4.25; Mo -2.69 3.85 -2.02; Mo -4.47 -2.50 0.25; Mo -4.53 1.31 -2.02; Mo 4.56 -1.27 -2.03; Mo 2.76 3.87 -2.02; Mo -1.81 -2.56 -4.25; Mo 1.82 2.60 -4.25; Mo 5.38 0.07 0.17; Mo -4.82 -0.44 2.44; Si -3.22 -0.30 4.39; C -2.30 1.25 4.97; Si 2.22 2.77 4.35; C 0.42 2.78 4.97; C -2.31 -1.85 4.98; Si 2.21 -3.38 4.36; C 3.15 1.24 4.95; C 0.41 -3.39 4.97; Si -3.24 2.78 4.36; Mo -3.62 2.59 -4.22; Mo 3.64 -2.55 -4.23; C 3.14 -1.84 4.97; Mo -5.04 2.86 2.46; Si -3.25 -3.39 4.36; Mo -0.93 -1.27 -6.46; Mo 0.92 1.33 -6.49; Mo -4.54 -2.54 -4.23; Si 4.98 1.23 4.34; Mo 1.83 -1.25 -6.45; Mo -1.81 1.31 -6.45; Si 4.95 -1.85 4.33; Si 0.44 -0.32 6.85; Mo -6.36 2.60 0.25; Mo 5.46 0.02 -4.22; Mo -5.44 3.87 -2.00; C -5.04 -0.31 4.98; Mo 5.76 -3.46 2.44; Si -2.28 1.23 6.86; Si 0.44 2.77 6.86; Si -2.28 -1.86 6.86; Mo -3.63 -1.25 -6.44; Mo 3.65 1.31 -6.45; Mo -0.02 3.90 -6.46; C -1.36 -0.31 7.46; C -5.04 2.78 4.97; Si 3.17 1.23 6.86; Si 0.44 -3.40 6.86; C 1.36 1.23 7.46; Si 3.18 -1.86 6.86; C 1.37 -1.86 7.46; Mo 4.52 -1.27 -6.46; Mo -4.53 1.33 -6.49; Mo 2.70 3.88 -6.50; Mo -2.75 3.88 -6.50; Mo -6.36 2.60 -4.25; C -1.37 2.77 7.47; C -1.36 -3.41 7.46; C 5.86 -3.40 4.97; Si -5.01 -0.32 6.87; C 4.09 -0.31 7.46; C -4.10 1.22 7.47; Mo 0.05 0.05 -8.64; C -4.09 -1.86 7.47; Si -5.02 2.77 6.86; C 4.09 2.77 7.47; Mo 0.82 -2.53 -8.63; Mo -2.64 0.06 -8.70; Mo -0.90 2.61 -8.68; Mo 2.82 0.06 -8.70; C 4.09 -3.41 7.46; Mo 1.79 2.61 -8.63; Mo -1.93 -2.52 -8.74; Mo -5.48 3.90 -6.46; Si -1.34 -0.32 9.36; Si 1.38 1.22 9.37; Si 1.38 -1.87 9.37; Si 5.90 -3.40 6.86; Mo -3.67 2.61 -8.63; Mo 3.52 -2.52 -8.74; Si -1.35 2.77 9.38; Si -1.34 -3.42 9.36; C -0.44 1.23 10.00; C -0.43 -1.87 9.94; Mo 4.55 2.61 -8.68; Mo -5.41 0.05 -8.64; Si 4.12 -0.32 9.36; C 2.32 -0.32 9.96; Si -4.08 1.22 9.38; Si -4.07 -1.88 9.37; C -3.14 -0.32 9.96; Si 4.11 2.76 9.38; C 2.29 2.75 9.99; Si 4.11 -3.42 9.36; C 0.40 0.19 -10.77; C 2.32 -3.42 9.98; C -3.16 2.75 9.99; C -2.35 1.76 -10.53; Mo 6.28 -2.53 -8.63; C -2.31 -1.31 -10.66; C -3.14 -3.42 9.98; C 0.42 3.31 -10.55; C 3.11 1.76 -10.53; C 0.40 -2.85 -10.75; C 3.15 -1.31 -10.66; C 5.02 -1.87 9.94; Si -0.51 1.74 -11.23; Si -0.51 -1.33 -11.31; Si 2.18 0.20 -11.29; C -5.90 1.23 10.00; Si -3.27 0.20 -11.29; Si 2.20 -2.85 -11.24; C -5.06 0.19 -10.77; Si 2.22 3.31 -11.24; Si -3.25 -2.85 -11.24; C -5.04 3.31 -10.55; Si -3.24 3.31 -11.24; Si 4.95 -1.33 -11.31; C 5.86 -2.85 -10.75; Si -5.96 1.74 -11.23"}, "run_times": ["relaxations with the learned potential PET-MAD, which propose the guest's sites, 3 runs (128 to 150 atoms): 70 to 179 s each on 16 vCPUs (AMD EPYC, Intel Xeon).", "r²SCAN relaxation, 13 runs (128 to 150 atoms): 168 to 1,458 s each on 8 vCPUs (AMD EPYC, Intel Xeon).", "r²SCAN single point, with a search for lower electronic states, in the DFT code, 10 runs (128 to 150 atoms): 340 to 1,192 s each on 16 vCPUs (AMD EPYC, Intel Xeon).", "PBEsol stresses of the perfect crystal, for its lattice, in the DFT code (1 atoms): 5 s on 16 vCPUs (AMD EPYC).", "PBEsol single point, with a search for lower electronic states, in the DFT code (128 atoms): 284 s on 16 vCPUs (AMD EPYC).", "PBEsol single point, with a search for lower electronic states, in the DFT code, 3 runs (128 to 150 atoms): 18 to 75 s each on one H200.", "RPBE stresses of the perfect crystal, for its lattice, in the DFT code (1 atoms): 4 s on 16 vCPUs (AMD EPYC).", "RPBE single point, with a search for lower electronic states, in the DFT code (128 atoms): 163 s on 16 vCPUs (AMD EPYC).", "RPBE single point, with a search for lower electronic states, in the DFT code, 3 runs (128 to 150 atoms): 19 to 63 s each on one H200.", "PBEsol single point, with a search for lower electronic states, in the DFT code, 4 runs (150 to 151 atoms): 27 to 67 s each on one H100.", "RPBE single point, with a search for lower electronic states, in the DFT code, 4 runs (150 to 151 atoms): 20 to 98 s each on one H100.", "r²SCAN relaxation, 2 runs (150 atoms): 17 to 28 s each on one H200.", "r²SCAN relaxation, 10 runs (150 to 151 atoms): 17 to 27 s each on one H100.", "r²SCAN single point, with a search for lower electronic states, in the DFT code, 2 runs (150 atoms): 82 to 99 s each on one H200.", "r²SCAN single point, with a search for lower electronic states, in the DFT code, 8 runs (150 to 151 atoms): 72 to 106 s each on one H100."]}